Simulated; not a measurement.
{"formula": "ZnSiO3", "space_group": "C2/c", "property": "core-level shift in X-ray photoemission", "of": {"line": "Zn 2p", "reference": "zinc, in space group 194"}, "method": {"name": "r²SCAN without spin–orbit coupling, with a core electron taken out of one atom in a supercell of 60 atoms, and the valence electrons relaxed (ΔSCF). Our own script subtracts the reference crystal's result", "program": "VASP 6.6.1, with our DFT code and pydefect 0.10.1 for a charged supercell's images", "known_error": "In our tests on 16 lines of oxides with a gap, 11 shifts were 0.4 to 1.5 eV above the measured ones, by 1.1 on average, and the others, which were Ti's and those of the narrow-gap Bi₂O₂Se, were up to 0.8 below them."}, "notes": ["The hole leaves the supercell charged. The screening part includes a correction of +0.78 eV for its periodic images, with the electrons' permittivity of 3.0 to 3.2 that our DFT code gives in r²SCAN.", "Counted from the valence band's top, as the known error's measurements of such crystals are too, a shift tells as much of that top as of the atom's charge. Counted from the Fermi level, as most spectra are, the line would lie higher by up to that top's real distance from the conduction band. The top is r²SCAN's, whose error differs between kinds of state, so a small shift between two crystals with unlike tops may be the functional's.", "The sites of Zn are numbered as the structure lists them, and a value without a site is the mean over its atoms.", "A positive shift is a higher binding energy than the reference's. The initial-state part is from the level's depth in the ground state, and the screening part is positive where the hole is screened less well than in the reference. Satellites, vibrations and surfaces are left out.", "The level's depth is from the crystal's own cell, and the screening part from two runs of the supercell with the same settings, with the hole and without. There the hole's atom is a species of its own, and the others may have softer PAW files.", "The reference was calculated at its measured structure.", "The remaining notes are on the crystal's structure and ground state.", "The measured crystal that matches it was made under high pressure, and may be only metastable at normal pressure.", "The gap in r²SCAN is typically 20 to 30% too narrow, by our tests."], "values": {"binding_energy_from_the_valence_band_top_eV": 1019.77, "binding_energy_shift_eV": -2.03, "initial_state_part_eV": -4.62, "screening_part_eV": 2.59, "binding_energy_from_the_valence_band_top_by_site_eV": {"Zn1": 1019.64, "Zn2": 1019.9}, "binding_energy_shift_by_site_eV": {"Zn1": -2.16, "Zn2": -1.9}, "initial_state_part_by_site_eV": {"Zn1": -4.82, "Zn2": -4.42}, "screening_part_by_site_eV": {"Zn1": 2.66, "Zn2": 2.52}, "counted_from": "the valence band's top", "reference_counted_from": "the Fermi level"}, "structure": {"cell": {"a": 9.8, "b": 9.205, "c": 5.294, "beta": 111.73}, "sites": [["Zn", "4e", 0, 0.109, 0.25], ["Zn", "4e", 0, 0.7661, 0.25], ["Si", "8f", 0.1976, 0.4154, 0.2334], ["O", "8f", 0.1207, 0.2606, 0.1253], ["O", "8f", 0.1231, 0.0865, 0.644], ["O", "8f", 0.1448, 0.4735, 0.4737]], "relaxed_in": "r²SCAN", "starting_structure": "a measured one from the Crystallography Open Database"}, "ground_state": {"method": "r²SCAN", "program": "our DFT code", "energy_above_hull_meV_per_atom": 28, "magnetic_order": "none"}, "run_times": {"this_property": ["Our DFT code, r²SCAN DFPT permittivity and Born charges with their ground state (20 atoms, 45 k-points, 96-point k-mesh for the field's response in a reduced basis): 3.2 min on 16 vCPUs (Intel Xeon).", "pydefect, image-charge correction: 1 s on 4 vCPUs (AMD EPYC).", "Its runs, timed or not, include those on its reference."]}}